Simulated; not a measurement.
{"formula": "Ba8NiIn2", "space_group": "C2/m", "property": "Bader charges", "method": {"name": "r²SCAN, with Bader's analysis of the density", "program": "our DFT code", "known_error": "In our tests on over 100 crystals, our DFT code's and VASP's mean charges of an element differed by 0.01 e in the median, and by about 0.3 e at most, in perchlorates, where our DFT code's match a calculation with all the electrons."}, "notes": ["Sites are numbered by element in the order of the structure's list, and are given only where an element's atoms differ by 0.05 e or more.", "A Bader charge is not an oxidation state: in a salt it's usually smaller, and in an alloy it also counts how the atoms share the space.", "Our own script averages the atoms' charges, and gives any maximum of the density on a bond between two like atoms of a non-metal or metalloid to those atoms.", "Electrons between the atoms, as in an electride, count as an atom's unless the density has a maximum there.", "The remaining notes are on the crystal's structure and ground state.", "r²SCAN can give a metal moments that are too large, or that the real one lacks, and can choose the wrong order."], "caution": "The crystal's structure or ground state is in some doubt; see the notes after the results.", "values": {"mean_charges_e": {"Ba": 0.69, "Ni": -1.63, "In": -1.94}, "charges_of_unlike_sites_e": {"Ba1": 0.37, "Ba2": 0.81, "Ba3": 0.88, "Ba4": 0.71}, "mean_basin_volumes_Å3": {"Ba": 48.7, "Ni": 40.2, "In": 65.2}}, "structure": {"cell": {"a": 26.427, "b": 4.558, "c": 9.354, "beta": 96.26}, "sites": [["Ba", "4i", 0.0982, 0, 0.5435], ["Ba", "4i", 0.1214, 0, 0.0265], ["Ba", "4i", 0.2624, 0, 0.2946], ["Ba", "4i", 0.4879, 0, 0.7821], ["Ni", "2a", 0, 0, 0], ["In", "4i", 0.3417, 0, 0.6762]], "relaxed_in": "r²SCAN", "starting_structure": "a calculated one from the Alexandria database"}, "ground_state": {"method": "r²SCAN", "program": "our DFT code", "energy_above_hull_meV_per_atom": 80, "magnetic_order": "ferromagnetic", "kind_of_order_is_decided_in_this_method": false}, "notes_on_the_results": {"notes": ["The remaining notes are on the crystal's structure and ground state.", "The magnetic order is undecided, since a rougher run with opposed spins, which are slight within the atomic spheres, ended near or below parallel spins and wasn't followed up."]}, "run_times": {"this_property": ["Our DFT code, r²SCAN single point with Bader charges (11 atoms, 192 k-points, spin-polarised): 20 min on 16 vCPUs (AMD EPYC)."]}}